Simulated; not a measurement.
{"formula": "TiRhAs", "space_group": "Pnma", "property": "phonon spectrum", "method": {"name": "harmonic phonons by finite displacements in r²SCAN", "program": "The DFT code for the forces and phonopy 4.13 for the interpolation, with our own scripts for the force constants and sums", "known_error": "In our tests on crystals that r²SCAN makes metals without moments, the entropy at 298 K was typically 2% from the measured one and at worst 13% too low (13 crystals), the highest optical frequency at Γ, without any longitudinal shift, typically 4% and at worst 14% (14), and the zone's boundary wasn't tested."}, "notes": ["The force constants are from frozen waves at 10 distinct wavevectors, on a superlattice that is at least 12 Å across.", "The electrons are smeared by 0.15 eV, which weakens any anomaly that comes from the Fermi surface.", "The sums over the modes are given whether or not the crystal survives to each temperature, and leave out anharmonicity, thermal expansion and the electrons' part.", "The k-points can move a metal's low modes far: in our tests a denser mesh raised one by half in one metal, and made a large imaginary one real in another.", "An instability that the Fermi surface causes between the calculated wavevectors could be missed, as could a weak one to a uniform strain.", "The Debye temperature is that of a Debye spectrum with the same mean frequency, and can lie far from the usual one, which rests on the sound waves.", "The dispersion's lines are in the reciprocal axes of the conventional cell, and run from Γ up to the wave that doubles the primitive cell. A point with * is interpolated, which is least sure for the lowest branches, and can make a real mode imaginary.", "Wavevectors q are in the reciprocal axes of the conventional cell.", "The remaining notes are on the crystal's structure and ground state.", "A real form can lie above another if it is made at high pressure or temperature. DFT can also misrank two forms, as r²SCAN puts rutile above anatase, and hcp Co above bcc."], "caution": "Some of these results are doubtful; see the notes after them.", "values": {"has_imaginary_modes": false, "highest_frequency_cm-1": 309, "optical_frequencies_at_gamma_cm-1": [75, 110, 110, 112, 119, 135, 142, 146, 158, 165, 170, 173, 174, 176, 176, 189, 197, 205, 215, 219, 220, 229, 246, 251, 258, 259, 262, 265, 268, 282, 282, 291, 309], "frequencies_at_zone_boundary_cm-1": {"q = (0, 0, 1/2)": [57, 57, 71, 71, 116, 116, 123, 123, 128, 128, 147, 147, 164, 164, 168, 168, 182, 182, 197, 197, 215, 215, 225, 225, 245, 245, 247, 247, 256, 256, 276, 276, 276, 276, 296, 296], "q = (1/2, 0, 0)": [71, 71, 79, 79, 112, 112, 115, 115, 136, 136, 145, 145, 164, 164, 168, 168, 186, 186, 191, 191, 201, 201, 218, 218, 246, 246, 258, 258, 263, 263, 268, 268, 278, 278, 298, 298], "q = (1/2, 0, 1/2)": [75, 75, 87, 87, 103, 103, 116, 116, 148, 148, 151, 151, 167, 167, 168, 168, 180, 180, 185, 185, 212, 212, 220, 220, 246, 246, 258, 258, 263, 263, 265, 265, 281, 281, 290, 290], "q = (0, 1/2, 0)": [86, 86, 109, 109, 117, 117, 125, 125, 133, 133, 157, 157, 159, 159, 171, 171, 201, 201, 203, 203, 207, 207, 207, 207, 229, 229, 258, 258, 260, 260, 273, 273, 288, 288, 296, 296], "q = (0, 1/2, 1/2)": [89, 89, 111, 111, 119, 119, 127, 127, 138, 138, 151, 151, 163, 163, 179, 179, 189, 189, 203, 203, 205, 205, 211, 211, 238, 238, 248, 248, 264, 264, 280, 280, 282, 282, 291, 291], "q = (1/2, 1/2, 0)": [99, 99, 99, 99, 122, 122, 122, 122, 140, 140, 140, 140, 170, 170, 170, 170, 190, 190, 190, 190, 210, 210, 210, 210, 248, 248, 248, 248, 271, 271, 271, 271, 290, 290, 290, 290], "q = (1/2, 1/2, 1/2)": [101, 101, 101, 101, 121, 121, 121, 121, 140, 140, 140, 140, 173, 173, 173, 173, 191, 191, 191, 191, 211, 211, 211, 211, 247, 247, 247, 247, 271, 271, 271, 271, 289, 289, 289, 289]}, "dispersion_cm-1": {"(ζ, 0, 0)": {"ζ = 0": [0, 0, 0, 75, 110, 110, 112, 119, 135, 142, 146, 158, 165, 170, 173, 174, 176, 176, 189, 197, 205, 215, 219, 220, 229, 246, 251, 257, 259, 262, 265, 268, 282, 282, 291, 309], "ζ = 1/4*": [42, 43, 73, 75, 101, 111, 112, 124, 130, 136, 149, 159, 162, 164, 172, 179, 180, 182, 183, 198, 203, 207, 216, 220, 237, 251, 253, 258, 259, 261, 265, 273, 278, 281, 292, 306], "ζ = 1/2": [71, 71, 79, 79, 112, 112, 115, 115, 136, 136, 145, 145, 164, 164, 168, 168, 186, 186, 191, 191, 201, 201, 218, 218, 246, 246, 258, 258, 263, 263, 268, 268, 278, 278, 298, 298]}, "(0, ζ, 0)": {"ζ = 0": [0, 0, 0, 75, 110, 110, 112, 119, 135, 142, 146, 158, 165, 170, 173, 174, 176, 176, 189, 197, 205, 215, 219, 220, 229, 246, 251, 257, 259, 262, 265, 268, 282, 282, 291, 309], "ζ = 1/4*": [55, 71, 96, 107, 113, 117, 119, 132, 134, 135, 139, 145, 160, 163, 165, 179, 189, 191, 196, 199, 206, 208, 208, 209, 244, 245, 247, 258, 266, 268, 273, 278, 281, 281, 292, 296], "ζ = 1/2": [86, 86, 109, 109, 117, 117, 125, 125, 133, 133, 157, 157, 159, 159, 171, 171, 201, 201, 203, 203, 207, 207, 207, 207, 229, 229, 258, 258, 260, 260, 273, 273, 288, 288, 296, 296]}, "(0, 0, ζ)": {"ζ = 0": [0, 0, 0, 75, 110, 110, 112, 119, 135, 142, 146, 158, 165, 170, 173, 174, 176, 176, 189, 197, 205, 215, 219, 220, 229, 246, 251, 257, 259, 262, 265, 268, 282, 282, 291, 309], "ζ = 1/4*": [31, 37, 70, 71, 98, 112, 117, 119, 138, 139, 148, 150, 165, 166, 171, 172, 176, 187, 187, 199, 209, 216, 221, 222, 234, 246, 252, 253, 255, 263, 269, 270, 281, 282, 290, 305], "ζ = 1/2": [57, 57, 71, 71, 116, 116, 123, 123, 128, 128, 147, 147, 164, 164, 168, 168, 182, 182, 197, 197, 215, 215, 225, 225, 245, 245, 247, 247, 256, 256, 276, 276, 276, 276, 296, 296]}}, "density_of_states": {"bin_width_cm-1": 20, "percent_of_modes": [0, 0, 1, 3, 5, 9, 9, 8, 10, 11, 12, 3, 9, 12, 9, 0]}, "mean_frequency_cm-1": 191, "mean_frequency_by_element_cm-1": {"Ti": 205, "Rh": 160, "As": 209}, "debye_temperature_of_the_mean_frequency_K": 367, "widest_gap_cm-1": 0, "zero_point_energy_meV_per_atom": 35.5, "vibrational_free_energy_meV_per_atom": {"50 K": 35, "100 K": 33, "200 K": 17, "298 K": -9, "600 K": -131, "1000 K": -351}, "vibrational_entropy_J_per_K_mol_atoms": {"50 K": 1.9, "100 K": 8.4, "200 K": 20.8, "298 K": 29.7, "600 K": 46.4, "1000 K": 59.0}, "isochoric_heat_capacity_J_per_K_mol_atoms": {"50 K": 5.0, "100 K": 14.0, "200 K": 21.1, "298 K": 23.1, "600 K": 24.5, "1000 K": 24.8}, "isochoric_specific_heat_at_298_K_J_per_g_K": 0.307, "mean_on_site_force_constant_N_per_m": {"Ti": 125, "Rh": 178, "As": 216}, "rms_displacement_along_one_axis_at_298_K_Å": {"Ti": 0.073, "Rh": 0.069, "As": 0.066}, "rms_displacement_along_one_axis_at_0_K_Å": {"Ti": 0.043, "Rh": 0.035, "As": 0.036}, "rms_displacement_by_axis_at_298_K_Å": {"Ti": {"a": 0.069, "b": 0.078, "c": 0.071}, "Rh": {"a": 0.068, "b": 0.068, "c": 0.069}, "As": {"a": 0.067, "b": 0.065, "c": 0.066}}}, "structure": {"cell": {"a": 6.363, "b": 3.811, "c": 7.392}, "sites": [["Ti", "4c", 0.0318, 0.25, 0.1821], ["Rh", "4c", 0.1427, 0.25, 0.5643], ["As", "4c", 0.2485, 0.25, 0.8783]], "relaxed_in": "r²SCAN", "starting_structure": "a measured one from the Crystallography Open Database"}, "ground_state": {"method": "r²SCAN", "program": "dft", "energy_above_hull_meV_per_atom": 53, "magnetic_order": "none"}, "notes_on_the_results": {"notes": ["The zone's boundary is listed only where a wave doubles the cell. The softest mode there has 56% of its kinetic energy on Rh, 31% on As and 13% on Ti, and moves the atoms mostly along b. Rh moves furthest.", "The spectrum has no gap wider than 6 cm⁻¹.", "It's calculated as a metal, without LO–TO splitting, so if the real crystal has a gap, the top of each band of modes may be too low.", "The remaining notes are on the crystal's structure and ground state.", "The crystal lies 53 meV per atom above another structure of this formula, one from OQMD in space group F-43m.", "The ground state's bands, in r²SCAN, touch or overlap only slightly, and that functional can close a real gap."]}, "run_times": {"this_property": ["r²SCAN single point, 69 runs: from 10 s (12 atoms, 512 k-points) to 11 min (48 atoms, 128 k-points) on 16 vCPUs, summing to 4.2 h.", "phonopy, phonon spectrum and thermal properties from given force constants (12 atoms): 2 s on 4 vCPUs (Intel Xeon).", "phonopy, phonon density of states from given force constants (12 atoms): 1 s on 4 vCPUs (Intel Xeon).", "phonopy, phonon dispersion from given force constants (12 atoms): 1 s on 4 vCPUs (Intel Xeon).", "Together these used 68 vCPU-hours."]}}